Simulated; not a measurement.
{"formula": "LiCeOTe", "space_group": "P4/nmm", "property": "relaxed structure and formation energy", "method": {"name": "r²SCAN", "program": "dft", "known_error": "On compounds other than oxides and halides in our tests, it missed measured formation enthalpies by 0.06 eV per atom and volumes by 1.6% on average. Its competing phases and elements may have used any of our builds. Put on one zero, their energies agreed within 0.13 meV per atom in nine of ten, but about one magnetic run in fifty ended in another state."}, "notes": ["A learned potential took the relaxation's first steps, and DFT finished it. No distortion of lower symmetry was looked for, except any that an order of spins or orbitals brings, so the crystal may be unstable against one.", "The values with spin–orbit coupling rest on a further run, with no atom moved and the spins started along c. All the others leave it out.", "The hull is built from a list of measured and predicted phases of these elements, in the same method. Most of those were relaxed by a learned potential and then loosely by DFT, which in a few left the potential's cell as it was.", "The formation energy is relative to bcc Li, fcc Ce, O₂ molecules and trigonal Te.", "Our list of phases has no other structure of this formula, so none was compared.", "r²SCAN leaves the 4f electron of trivalent Ce at the Fermi level, which can make an insulator a metal. A partly filled 4f shell has several states in r²SCAN, and a calculation can end in one that is up to 0.1 eV per atom above the lowest.", "Its gap is called direct or indirect in the zone of the magnetic cell, which is twice as large as the crystal's primitive cell and folds its bands.", "r²SCAN can choose the wrong magnetic order, or give one to a crystal that really has none.", "The moment on Ce is the spin alone, without the orbital moment, which opposes the spin and is usually larger."], "caution": "Some of these results are doubtful; see the notes after them.", "values": {"formation_energy_eV_per_atom": -2.447, "energy_above_hull_meV_per_atom": 10, "cohesive_energy_eV_per_atom": 5.11, "band_gap_eV": 0.81, "gap_is_direct": true, "least_direct_gap_eV": 0.81, "density_g_per_cm3": 5.7, "volume_Å3_per_atom": 21.17, "magnetic_order": "antiferromagnetic", "kind_of_order_is_decided_in_this_method": false, "net_moment_μB_per_formula_unit": 0.0, "formation_energy_with_spin_orbit_eV_per_atom": -2.44, "band_gap_with_spin_orbit_eV": 0.78, "dimensions_of_bonding": 3, "is_polar": false, "nearest_neighbours_Å": {"Ce–O": 2.38, "Li–Te": 2.74}, "neighbours": {"Li": "4 Te at 2.74 Å [LiTe₄ tetrahedron, angles 100 to 115°]", "Ce": "4 O at 2.38 Å and 4 Te at 3.53 Å [CeO₄Te₄ square antiprism; 1 more Te at 4.18 Å]", "O": "4 Ce at 2.38 Å", "Te": "4 Li at 2.74 Å and 4 Ce at 3.53 Å"}, "shortest_distances_of_other_pairs_Å": {"Li–Li": 2.97, "Ce–Ce": 3.73}, "lowest_mixture_of_other_formulas": [{"formula": "Ce2O2Te", "space_group": "I4/mmm", "share_of_atoms": 0.625, "formation_energy_eV_per_atom": -3.214, "structure_is_from": "the Materials Project"}, {"formula": "Li2Te", "space_group": "Fm-3m", "share_of_atoms": 0.375, "formation_energy_eV_per_atom": -1.196, "structure_is_from": "the Materials Project"}], "energy_above_that_mixture_meV_per_atom": 10}, "structure": {"origin_choice": 2, "cell": {"a": 4.196, "c": 9.62}, "sites": [["Li", "2a", 0.75, 0.25, 0], ["Ce", "2c", 0.25, 0.25, 0.3823], ["O", "2b", 0.75, 0.25, 0.5], ["Te", "2c", 0.25, 0.25, 0.8164]], "relaxed_in": "r²SCAN", "before_relaxation": {"source": "a calculated one from the Open Quantum Materials Database", "space_group": "P4/nmm", "origin_choice": 2, "cell": {"a": 4.219, "c": 9.541}, "sites": [["Li", "2a", 0.75, 0.25, 0], ["Ce", "2c", 0.25, 0.25, 0.3782], ["O", "2b", 0.75, 0.25, 0.5], ["Te", "2c", 0.25, 0.25, 0.819]]}}, "notes_on_the_results": {"notes": ["Through its 4 Te, Li shares edges with 4 Li and 4 Ce, and corners with 4 Li (Li–Te–Li 100°) and 8 Ce. Through its 4 O and 4 Te, Ce shares faces with 4 Ce, edges with 4 Li and 4 Ce, and corners with 8 Li and 4 Ce.", "The magnetic order is undecided, since the states that were compared may fill their orbitals differently.", "In its magnetic order, a distortion shifts atoms by up to 0.02 Å, which is averaged out in the structure that is given.", "Beside the open 4f shell of trivalent Ce, the gap in r²SCAN usually opens at the 4f levels, and one of this size was typically a third of HSE06's in our tests."]}, "run_times": {"relaxation_and_ground_state": ["The learned potential PET-MAD, first guess at the structure, which DFT may not use (8 atoms): 13 s on 4 vCPUs (AMD EPYC).", "r²SCAN single point, 9 runs (spin-polarised): from 28 s (8 atoms, 100 k-points, light settings) to 2.3 min (16 atoms, 50 k-points, light settings) on 4 vCPUs (Intel Xeon), summing to 9.6 min.", "r²SCAN single point, 3 runs (spin-polarised): from 66 s (32 atoms, 32 k-points, light settings) to 3.0 min (16 atoms, 64 k-points, light settings) on 16 vCPUs, summing to 5.6 min.", "r²SCAN relaxation (8 atoms, 100 k-points, spin-polarised, 8 steps): 2.2 min on 4 vCPUs (Intel Xeon).", "r²SCAN relaxation, 2 runs (16 atoms, spin-polarised): 97 s (60 k-points, 7 steps) and 14 min (120 k-points, 8 steps) on 16 vCPUs (Intel Xeon).", "r²SCAN single point (8 atoms, 100 k-points, light settings): 8 s on 4 vCPUs (Intel Xeon).", "r²SCAN relaxation, with its SCF unconverged (16 atoms, 120 k-points, spin-polarised): 1.8 min on 16 vCPUs (Intel Xeon).", "r²SCAN single point with band energies, 3 runs (16 atoms, spin-polarised): from 1.8 min (36 k-points, bands at 14 k-points) to 11 min (120 k-points, bands at 43 k-points) on 16 vCPUs, summing to 23 min.", "r²SCAN+SOC single point with band energies (16 atoms, 36 k-points, bands at 14 k-points): 26 min on 16 vCPUs (Intel Xeon).", "Together these used 20 vCPU-hours."]}}